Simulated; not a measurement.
{"series": "Permittivity and gap: rutile TiO₂ with 5 M for Ti in 8 formula units, with its cations in a quasi-random order, stress-free", "what_changes": "M", "about": "These values are gathered from the members' own records, and the series may have further members that aren't given here. A pair of members is compared in the methods that have both. The methods disagree on it if two put it in opposite orders, each by more than any stated margin, and it's otherwise too close to tell if one is within that margin. Signs are counted likewise. A percentage is null where the mean size is within the margin. Agreement between methods doesn't show that they're right.", "quantities": [{"quantity": "1000 over the mean static permittivity", "methods_and_checks": ["DFT in VASP at 0 K, in small ordered cells, from structures that the learned potential PET-MAD proposed. Each functional has its own relaxations. A ferroelectric cell's permittivity is that of one frozen domain. So a dopant or strain that makes it more polar can lower it here, and yet raise it at room temperature, by bringing the Curie point nearer. No such permittivity has a check against measurements. Of the checks against measurements that bear on such cells, r²SCAN+rVV10 passed 1 and missed 3, as the members' records say. It missed the check of changes with doping and alloying. A doped cell is one arrangement in one shape of cell, either of which can decide the sign of a change. Undoped rutile TiO₂ is much too soft here. Its permittivity in r²SCAN+rVV10 is about 270 along a and 440 along c, against a measured 90 and 167 at room temperature, and 115 and 251 at 4 K (Samara and Peercy). So it probably turns polar too readily with strain or dopants. In PBEsol even the stress-free crystal distorts, by its vibration at (½, ½, ¼), which the real one doesn't."], "members": [{"member": "Ge", "note": "As the cell repeats, its remaining Ti atoms form endless rows of sites under 4.7 Å apart.", "r²SCAN+rVV10": 30.9, "PBEsol": 24.8, "LDA": 30.0}, {"member": "Hf", "note": "As the cell repeats, its remaining Ti atoms form endless rows of sites under 4.7 Å apart. By formal charges, its ions' shifts give a polarisation in µC/cm² of 9.5 in r²SCAN+rVV10, 10.4 in PBEsol and 8.9 in the LDA. Its own record lists a doubt.", "r²SCAN+rVV10": 23.5, "PBEsol": 21.4, "LDA": 23.0}, {"member": "Sn", "note": "As the cell repeats, its remaining Ti atoms form endless rows of sites under 4.7 Å apart. By formal charges, its ions' shifts give a polarisation in µC/cm² of 5.9 in r²SCAN+rVV10, 7.7 in PBEsol and 4.4 in the LDA. Its own record lists a doubt.", "r²SCAN+rVV10": 32.9, "PBEsol": 36.7, "LDA": 26.4}, {"member": "Zr", "note": "As the cell repeats, its remaining Ti atoms form endless rows of sites under 4.7 Å apart. By formal charges, its ions' shifts give a polarisation in µC/cm² of 11.6 in r²SCAN+rVV10, 12.3 in PBEsol and 10 in the LDA. Its own record lists a doubt.", "r²SCAN+rVV10": 20.9, "PBEsol": 19.4, "LDA": 20.6}], "agreement": {"margin": 0.4, "all methods": {"on_each_member's_sign": {"agree": 4, "disagree": 0}, "on_each_pair's_order": {"agree": 5, "disagree": 1}}, "PBEsol against r²SCAN+rVV10": {"on_each_member's_sign": {"agree": 4, "disagree": 0}, "on_each_pair's_order": {"agree": 6, "disagree": 0}, "mean_difference": -1.47, "mean_absolute_difference_as_percent_of_the_mean_size": 12.5, "mean_absolute_difference_in_changes_between_members_as_percent_of_their_mean_size": 69.8}, "LDA against r²SCAN+rVV10": {"on_each_member's_sign": {"agree": 4, "disagree": 0}, "on_each_pair's_order": {"agree": 5, "disagree": 1}, "mean_difference": -2.05, "mean_absolute_difference_as_percent_of_the_mean_size": 7.6, "mean_absolute_difference_in_changes_between_members_as_percent_of_their_mean_size": 43.8}}}, {"quantity": "the permittivity between fields of ±1 MV/cm along the most polarisable axis", "methods_and_checks": ["DFT in VASP at 0 K, in small ordered cells, from structures that the learned potential PET-MAD proposed. Each functional has its own relaxations. Of the checks against measurements that bear on such cells, r²SCAN+rVV10 passed none and missed 1, as the members' records say. A doped cell is one arrangement in one shape of cell, either of which can decide the sign of a change."], "members": [{"member": "Ge", "note": "As the cell repeats, its remaining Ti atoms form endless rows of sites under 4.7 Å apart.", "r²SCAN+rVV10": 37.4, "PBEsol": 47.0, "LDA": 37.9}, {"member": "Hf", "note": "As the cell repeats, its remaining Ti atoms form endless rows of sites under 4.7 Å apart. Its own record lists a doubt.", "r²SCAN+rVV10": 49.0, "PBEsol": 53.6, "LDA": 48.9}, {"member": "Sn", "note": "As the cell repeats, its remaining Ti atoms form endless rows of sites under 4.7 Å apart. The field switches it in r²SCAN+rVV10 and the LDA. Its own record lists a doubt.", "r²SCAN+rVV10": 99.2, "PBEsol": 28.6, "LDA": 88.1}, {"member": "Zr", "note": "As the cell repeats, its remaining Ti atoms form endless rows of sites under 4.7 Å apart. Its own record lists a doubt.", "r²SCAN+rVV10": 55.3, "PBEsol": 59.0, "LDA": 52.8}], "agreement": {"margin": 1.6, "all methods": {"on_each_member's_sign": {"agree": 4, "disagree": 0}, "on_each_pair's_order": {"agree": 3, "disagree": 3}}, "PBEsol against r²SCAN+rVV10": {"on_each_member's_sign": {"agree": 4, "disagree": 0}, "on_each_pair's_order": {"agree": 3, "disagree": 3}, "mean_difference": -13.2, "mean_absolute_difference_as_percent_of_the_mean_size": 36.7, "mean_absolute_difference_in_changes_between_members_as_percent_of_their_mean_size": 126.0}, "LDA against r²SCAN+rVV10": {"on_each_member's_sign": {"agree": 4, "disagree": 0}, "on_each_pair's_order": {"agree": 6, "disagree": 0}, "mean_difference": -3.3, "mean_absolute_difference_as_percent_of_the_mean_size": 5.9, "mean_absolute_difference_in_changes_between_members_as_percent_of_their_mean_size": 19.4}}}, {"quantity": "the gap, in eV", "methods_and_checks": ["DFT in VASP at 0 K, in small ordered cells, from structures that the learned potential PET-MAD proposed. Each functional has its own relaxations, but for the hybrids and any G₀W₀, which are on the r²SCAN+rVV10 structures. Of the checks against measurements that bear on such cells, HSE06 passed 1 and missed none, as the members' records say. A doped cell is one arrangement in one shape of cell, either of which can decide the sign of a change."], "members": [{"member": "Ge", "note": "As the cell repeats, its remaining Ti atoms form endless rows of sites under 4.7 Å apart.", "r²SCAN+rVV10": 2.09, "PBEsol": 1.61, "LDA": 1.58, "HSE06": 3.42, "dielectric-dependent hybrid": 3.44}, {"member": "Hf", "note": "As the cell repeats, its remaining Ti atoms form endless rows of sites under 4.7 Å apart. Its own record lists a doubt.", "r²SCAN+rVV10": 3.0, "PBEsol": 2.62, "LDA": 2.59, "HSE06": 4.24, "dielectric-dependent hybrid": 4.3}, {"member": "Sn", "note": "As the cell repeats, its remaining Ti atoms form endless rows of sites under 4.7 Å apart. Its own record lists a doubt.", "r²SCAN+rVV10": 2.4, "PBEsol": 1.99, "LDA": 1.89, "HSE06": 3.7, "dielectric-dependent hybrid": 3.78}, {"member": "Zr", "note": "As the cell repeats, its remaining Ti atoms form endless rows of sites under 4.7 Å apart. Its own record lists a doubt.", "r²SCAN+rVV10": 2.95, "PBEsol": 2.6, "LDA": 2.52, "HSE06": 4.15, "dielectric-dependent hybrid": 4.15}], "agreement": {"margin": 0.02, "all methods": {"on_each_member's_sign": {"agree": 4, "disagree": 0}, "on_each_pair's_order": {"agree": 5, "disagree": 0, "too_close_to_tell": 1}}, "PBEsol against r²SCAN+rVV10": {"on_each_member's_sign": {"agree": 4, "disagree": 0}, "on_each_pair's_order": {"agree": 5, "disagree": 0, "too_close_to_tell": 1}, "mean_difference": -0.405, "mean_absolute_difference_as_percent_of_the_mean_size": 15.5, "mean_absolute_difference_in_changes_between_members_as_percent_of_their_mean_size": 12.8}, "LDA against r²SCAN+rVV10": {"on_each_member's_sign": {"agree": 4, "disagree": 0}, "on_each_pair's_order": {"agree": 6, "disagree": 0}, "mean_difference": -0.465, "mean_absolute_difference_as_percent_of_the_mean_size": 17.8, "mean_absolute_difference_in_changes_between_members_as_percent_of_their_mean_size": 11.6}, "HSE06 against r²SCAN+rVV10": {"on_each_member's_sign": {"agree": 4, "disagree": 0}, "on_each_pair's_order": {"agree": 6, "disagree": 0}, "mean_difference": 1.27, "mean_absolute_difference_as_percent_of_the_mean_size": 48.6, "mean_absolute_difference_in_changes_between_members_as_percent_of_their_mean_size": 13.7}, "dielectric-dependent hybrid against r²SCAN+rVV10": {"on_each_member's_sign": {"agree": 4, "disagree": 0}, "on_each_pair's_order": {"agree": 6, "disagree": 0}, "mean_difference": 1.31, "mean_absolute_difference_as_percent_of_the_mean_size": 50.1, "mean_absolute_difference_in_changes_between_members_as_percent_of_their_mean_size": 18.0}}}]}